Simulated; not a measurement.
{"material": "amorphous Sn₀.₇Nb₀.₃O₂.₁₅ on InP", "family": "amorphous insulators on silicon, germanium and other cubic channels", "design": {"channel": "InP", "host": "Sn", "guest": "Nb", "share": 0.3, "nitrogen": 0}, "what": "one cell of amorphous Sn₀.₇Nb₀.₃O₂.₁₅", "formula": "Nb10Sn23O71", "method": "Quenched from the melt with the learned potential PET-MAD, which also gave the vibrations, and relaxed with its cell in r²SCAN (our DFT code). The gap with vibrations is from one snapshot, so its difference from the gap at rest is noisy. A gap is at Γ. It passes over one filled level for every 20 anions, and up to as many empty ones that are spread over fewer than ten atoms. The optical permittivity is from r²SCAN in VASP.", "check_against_measurements": {"summary": "This method failed its check, against internal photoemission from one group on 12 channels and photoemission from seven groups on silicon. Between channels, a change in the insulator's conduction edge over the channel's valence edge was 0.68 eV off (root mean square), where 0.5 was allowed and predicting no change gives 0.70. A change of insulator was 0.69 eV off for electrons, against 0.64, and 0.87 for holes, against 0.92. Without silica, both were about twice as far off as predicting no change. Against internal photoemission, the conduction edges of insulators other than silica lay 0.5 eV too low on silicon, on average, and 0.5 eV too high on germanium. Barriers for holes were 0.7 eV too high on average, and Al₂O₃'s and HfO₂'s on silicon 0.9 to 2.3 eV too high. Nine of the alloy channels weren't compared, SiGe among them. The channel's gap, which the barrier for electrons subtracts, is unchecked, as are the density, the permittivity and the bonds.", "properties": {}}, "caveats": ["By our own rule, a cell is partly crystallised if its cations' strongest Bragg peak is over half a perfect crystal's. Glassy ones have 0.15 to 0.4 of it, and some lie between.", "The hybrid's gaps of these glasses can miss those of real films by about 2 eV either way. Silica's is 9.9 eV against a measured 8.9 (Afanas'ev and Stesmans, 2000)."], "quench_ps": 14.4, "partly_crystallised": false, "density_g_cm3": 5.01, "optical_permittivity_zz": 3.731, "gap_ev": {"r2scan": 2.454, "hse06": 3.512, "dielectric_dependent_pbe0": 4.43, "dielectric_dependent_pbe0_with_vibrations": 4.203}, "cations": {"Nb": {"anions_around": 5.8, "median_bond_angstrom": 1.988}, "Sn": {"anions_around": 5.435, "median_bond_angstrom": 2.053}}, "largest_force_left_ev_angstrom": 0.166, "structure_from_learned_potential": {"lattice_angstrom": [[11.779, 0.0, 0.0], [0.0, 11.779, 0.0], [0.0, 0.0, 11.779]], "sites_fractional": [["O", 0.1939, 0.3705, 0.9635], ["Nb", 0.1436, 0.8184, 0.3893], ["Sn", 0.2244, 0.561, 0.2658], ["O", 0.9969, 0.4648, 0.8453], ["Nb", 0.5355, 0.0681, 0.583], ["O", 0.4051, 0.2095, 0.2275], ["O", 0.8867, 0.873, 0.6843], ["Nb", 0.799, 0.0031, 0.7034], ["O", 0.2893, 0.9115, 0.8268], ["O", 0.9273, 0.1928, 0.172], ["Sn", 0.8873, 0.9777, 0.3607], ["O", 0.4925, 0.5538, 0.9335], ["O", 0.006, 0.8704, 0.3181], ["O", 0.8631, 0.6444, 0.4259], ["O", 0.4818, 0.0149, 0.7378], ["Sn", 0.288, 0.2521, 0.6581], ["O", 0.7903, 0.8742, 0.4482], ["O", 0.6331, 0.5822, 0.3656], ["Sn", 0.4648, 0.147, 0.0769], ["O", 0.2615, 0.787, 0.0223], ["O", 0.678, 0.9922, 0.603], ["Sn", 0.0277, 0.3259, 0.1768], ["O", 0.5533, 0.7822, 0.3407], ["O", 0.1249, 0.4846, 0.1483], ["O", 0.0779, 0.7187, 0.4975], ["O", 0.7935, 0.2305, 0.9632], ["O", 0.666, 0.2457, 0.2504], ["O", 0.3039, 0.3969, 0.7548], ["O", 0.1129, 0.7849, 0.7537], ["O", 0.0881, 0.9193, 0.5438], ["Sn", 0.442, 0.3887, 0.2348], ["Sn", 0.2615, 0.1114, 0.2451], ["Sn", 0.9212, 0.3084, 0.8838], ["O", 0.0415, 0.1899, 0.9065], ["O", 0.7841, 0.403, 0.3739], ["O", 0.9654, 0.3878, 0.0316], ["O", 0.2915, 0.3789, 0.539], ["Sn", 0.4522, 0.7754, 0.4822], ["O", 0.4851, 0.4762, 0.6599], ["Sn", 0.2447, 0.7486, 0.8579], ["O", 0.0166, 0.3356, 0.3432], ["O", 0.4734, 0.3318, 0.0683], ["O", 0.7356, 0.5052, 0.9997], ["O", 0.4563, 0.2217, 0.6514], ["O", 0.7826, 0.015, 0.2397], ["Sn", 0.1681, 0.3558, 0.4282], ["Nb", 0.575, 0.4495, 0.99], ["O", 0.5235, 0.3861, 0.385], ["O", 0.1948, 0.9877, 0.3465], ["Sn", 0.7698, 0.156, 0.1516], ["Nb", 0.6782, 0.2955, 0.4029], ["O", 0.304, 0.1151, 0.0133], ["Sn", 0.0791, 0.5215, 0.9869], ["Sn", 0.5469, 0.523, 0.5034], ["O", 0.1578, 0.2121, 0.1362], ["Sn", 0.9286, 0.4976, 0.3843], ["O", 0.5769, 0.4902, 0.1586], ["O", 0.1014, 0.2447, 0.5699], ["Sn", 0.9921, 0.4942, 0.6804], ["O", 0.2082, 0.196, 0.3816], ["O", 0.3928, 0.6045, 0.5092], ["O", 0.7849, 0.2082, 0.4867], ["O", 0.2767, 0.3975, 0.293], ["O", 0.1536, 0.5331, 0.6444], ["Sn", 0.5553, 0.6503, 0.2219], ["Nb", 0.3116, 0.5273, 0.6642], ["O", 0.3948, 0.5692, 0.2408], ["O", 0.2787, 0.0967, 0.5915], ["Nb", 0.1872, 0.2208, 0.9588], ["O", 0.3357, 0.6652, 0.7385], ["O", 0.1817, 0.7218, 0.2661], ["Sn", 0.5768, 0.3334, 0.693], ["Nb", 0.8267, 0.5811, 0.1058], ["O", 0.9753, 0.0981, 0.4477], ["Nb", 0.3771, 0.0375, 0.8479], ["Sn", 0.9269, 0.2393, 0.5672], ["Sn", 0.6576, 0.1605, 0.8845], ["O", 0.6144, 0.3512, 0.8596], ["O", 0.2646, 0.1699, 0.8138], ["O", 0.8966, 0.3354, 0.7165], ["O", 0.7329, 0.6811, 0.1826], ["Sn", 0.1439, 0.0742, 0.4936], ["O", 0.7434, 0.0139, 0.8498], ["O", 0.6585, 0.397, 0.5573], ["Sn", 0.3926, 0.8633, 0.0853], ["O", 0.9359, 0.6493, 0.6674], ["O", 0.113, 0.5207, 0.3932], ["O", 0.9086, 0.1114, 0.6809], ["O", 0.6661, 0.1848, 0.7146], ["Nb", 0.0178, 0.7857, 0.6344], ["O", 0.5113, 0.7526, 0.0991], ["O", 0.9559, 0.4174, 0.5339], ["O", 0.5989, 0.7001, 0.5508], ["O", 0.904, 0.4942, 0.214], ["O", 0.2933, 0.8083, 0.4506], ["O", 0.6341, 0.1145, 0.0577], ["O", 0.1899, 0.5987, 0.8991], ["Sn", 0.7171, 0.7277, 0.4208], ["O", 0.4891, 0.1683, 0.9035], ["O", 0.4745, 0.9429, 0.5144], ["O", 0.5729, 0.1658, 0.4684], ["O", 0.4607, 0.9692, 0.9738], ["O", 0.383, 0.9997, 0.1863], ["O", 0.9512, 0.6361, 0.0277]]}, "structure_after_r2scan": {"lattice_angstrom": [[11.443, 0.212, -0.192], [0.212, 11.338, -0.023], [-0.192, -0.023, 12.259]], "sites_fractional": [["O", 0.2114, 0.3934, 0.9595], ["Nb", 0.102, 0.8349, 0.3574], ["Sn", 0.2331, 0.5911, 0.2379], ["O", 0.0205, 0.4384, 0.8216], ["Nb", 0.4886, 0.0296, 0.5889], ["O", 0.4221, 0.1716, 0.222], ["O", 0.8976, 0.9174, 0.6833], ["Nb", 0.7928, 0.0421, 0.7054], ["O", 0.2603, 0.9166, 0.8715], ["O", 0.9289, 0.189, 0.169], ["Sn", 0.881, 0.0049, 0.4315], ["O", 0.4465, 0.5515, 0.9394], ["O", 0.9564, 0.9107, 0.3138], ["O", 0.8743, 0.6238, 0.3948], ["O", 0.4352, 0.9774, 0.7353], ["Sn", 0.2861, 0.2473, 0.6551], ["O", 0.8105, 0.8572, 0.4896], ["O", 0.6396, 0.5551, 0.3632], ["Sn", 0.4802, 0.1216, 0.0716], ["O", 0.2745, 0.7288, 0.0096], ["O", 0.6408, 0.0, 0.6477], ["Sn", 0.0203, 0.3359, 0.1612], ["O", 0.5775, 0.7736, 0.3624], ["O", 0.1285, 0.5078, 0.133], ["O", 0.0516, 0.7435, 0.4748], ["O", 0.8094, 0.2653, 0.948], ["O", 0.6479, 0.2724, 0.2632], ["O", 0.3106, 0.3987, 0.7431], ["O", 0.1341, 0.8058, 0.7067], ["O", 0.0462, 0.9573, 0.5207], ["Sn", 0.4792, 0.3492, 0.2355], ["Sn", 0.2546, 0.1085, 0.2333], ["Sn", 0.9181, 0.2941, 0.8312], ["O", 0.0509, 0.2011, 0.9128], ["O", 0.8162, 0.3227, 0.4265], ["O", 0.96, 0.4077, 0.0226], ["O", 0.3031, 0.3766, 0.5377], ["Sn", 0.4117, 0.7576, 0.4242], ["O", 0.5017, 0.4749, 0.6573], ["Sn", 0.2311, 0.7463, 0.8458], ["O", 0.0547, 0.3663, 0.3193], ["O", 0.4877, 0.3056, 0.0696], ["O", 0.7041, 0.514, 0.9982], ["O", 0.46, 0.2028, 0.6669], ["O", 0.7521, 0.0912, 0.3378], ["Sn", 0.2166, 0.3856, 0.3968], ["Nb", 0.5478, 0.452, 0.9917], ["O", 0.5227, 0.3563, 0.3988], ["O", 0.1596, 0.0091, 0.3304], ["Sn", 0.7691, 0.1677, 0.1942], ["Nb", 0.6612, 0.2364, 0.4294], ["O", 0.3115, 0.121, 0.0122], ["Sn", 0.0747, 0.5264, 0.9717], ["Sn", 0.5679, 0.5042, 0.5052], ["O", 0.1624, 0.225, 0.1274], ["Sn", 0.91, 0.4583, 0.3773], ["O", 0.5354, 0.495, 0.1586], ["O", 0.1191, 0.2216, 0.5999], ["Sn", 0.9989, 0.5083, 0.6686], ["O", 0.2372, 0.2099, 0.3721], ["O", 0.4107, 0.6051, 0.509], ["O", 0.794, 0.1278, 0.544], ["O", 0.3196, 0.4201, 0.2633], ["O", 0.1619, 0.5547, 0.6364], ["Sn", 0.5733, 0.651, 0.2323], ["Nb", 0.3221, 0.5322, 0.655], ["O", 0.3862, 0.6757, 0.269], ["O", 0.3085, 0.088, 0.5645], ["Nb", 0.1979, 0.2366, 0.9548], ["O", 0.3423, 0.6594, 0.75], ["O", 0.1403, 0.7459, 0.2359], ["Sn", 0.5738, 0.3233, 0.7059], ["Nb", 0.8249, 0.5585, 0.0948], ["O", 0.9853, 0.1551, 0.4355], ["Nb", 0.3718, 0.0285, 0.8602], ["Sn", 0.9281, 0.2555, 0.5646], ["Sn", 0.6778, 0.1698, 0.9052], ["O", 0.5814, 0.3473, 0.87], ["O", 0.2708, 0.1699, 0.8129], ["O", 0.8719, 0.3794, 0.6807], ["O", 0.744, 0.6601, 0.1832], ["Sn", 0.1517, 0.0933, 0.4789], ["O", 0.7658, 0.024, 0.8525], ["O", 0.6517, 0.3418, 0.5588], ["Sn", 0.3814, 0.8329, 0.0862], ["O", 0.9304, 0.6671, 0.6519], ["O", 0.1789, 0.5552, 0.3839], ["O", 0.9249, 0.1597, 0.7177], ["O", 0.7018, 0.209, 0.7454], ["Nb", 0.0084, 0.8057, 0.6144], ["O", 0.5345, 0.7609, 0.1136], ["O", 0.0033, 0.4202, 0.5206], ["O", 0.6714, 0.6261, 0.5703], ["O", 0.8715, 0.4437, 0.212], ["O", 0.2575, 0.8306, 0.4277], ["O", 0.6622, 0.114, 0.0738], ["O", 0.1038, 0.6427, 0.8624], ["Sn", 0.7335, 0.7098, 0.4471], ["O", 0.5099, 0.1338, 0.9046], ["O", 0.467, 0.8906, 0.5211], ["O", 0.5579, 0.1247, 0.4726], ["O", 0.4583, 0.9543, 0.9951], ["O", 0.3363, 0.9582, 0.1887], ["O", 0.9352, 0.6376, 0.0257]]}, "run_times": ["r²SCAN and HSE06 on the channel's crystal in our DFT code (8 atoms): 28 s on 16 vCPUs (AMD EPYC).", "melt, quench and vibrations of the glass with PET-MAD, 6 runs (104 atoms): 2,108 to 2,240 s each on 4 vCPUs (AMD EPYC).", "r²SCAN relaxation of the glass in our DFT code, 6 runs (104 atoms): 143 to 1,644 s each on 16 vCPUs (AMD EPYC, Intel Xeon).", "levels of the glass in our DFT code, once with HSE06 and twice with dielectric-dependent PBE0, 6 runs (104 atoms): 312 to 938 s each on 16 vCPUs (AMD EPYC, Intel Xeon).", "melt and quench of the insulator on the channel with PET-MAD, 10 runs (248 atoms): 744 to 1,378 s each on 16 vCPUs (AMD EPYC, Intel Xeon).", "r²SCAN relaxation of the stack in our DFT code, 10 runs (248 atoms): 224 to 443 s each on 16 vCPUs (AMD EPYC, Intel Xeon)."]}